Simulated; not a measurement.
{"step": "H2* + Cl* → HCl* + H*", "face": "CoSi(100)", "about": "Part of a network of reactions for the thermal atomic layer deposition of CoSi on itself. The slab was cut from the crystal at rev-vdW-DF2's lattice (a = 4.419 Å), and is 7.5 Å thick, with its lowest 50% of atoms held and Co and Si outermost. In rev-vdW-DF2 it had the lowest surface energy, by only 1 to 3%, of 29 endings of 6 low-index faces that aren't polar, each in its smallest cell, at chemical potentials midway between those of the film's equilibria with its two neighbouring solids. In rev-vdW-DF2's tests of this slab with Cl, CO and an adatom, a finer k-mesh than the energies' moved an energy of adsorption by up to 0.008 eV (0.5%), a wider cell (where the site was the same) by 0.005 eV (0.3%), and more held layers by 0.01 eV (0.7%), where the percentages are of those energies' mean size. The clean slab has no moment in rev-vdW-DF2, but r²SCAN+rVV10 has a magnetic state that is 20 meV an atom lower, which isn't used.", "method": "Plane-wave PAW DFT in our DFT code. rev-vdW-DF2 made the structures and vibrations, from starts that learned potentials proposed, and r²SCAN+rVV10, optB88-vdW and RPBE are single points on those structures. optB88-vdW is close kin to rev-vdW-DF2, so their agreement shows little, and RPBE has no dispersion, so it binds large fragments too weakly. A star marks what is adsorbed. Each fragment is alone in its cell on a clean face, where a film that grows is crowded and rough. Energies are electronic, with no zero-point energy unless they say so. The slab is Co48Si48, with its lowest 48 atoms held, in a cell of 1.17 nm² by 22.5 Å, with a dipole correction. Its k-mesh is 2×2 shifted for structures and 3×3 for energies, which are extrapolated from a Gaussian smearing of 0.2 eV. Each energy had a search for lower electronic states. rev-vdW-DF2's also tested for a magnet, and the other methods have spin only where it found one. Wavenumbers are with the slab held still, so by the reduced mass the stretch of a bond to one of its atoms is too low, by up to about half where that atom is much the lighter. Reactants and products are each at their lowest found, and apart, from runs that aren't among those timed here. For a metal complex that any cycle doses, a whole silane, H2, O2, O3 and N2O, that is only among the forms in which it lands from the gas. Atoms count as bonded within 1.22 times the sum of their covalent radii plus 0.1 Å, and hollows of different stacking aren't told apart.", "search": "The learned potential PET-MAD began 18 scans and 40 guesses with the bonds half made, and refined the lowest, which it also tried at 24 other places. Another learned potential climbed from 32 copies of the lowest tops. DFT tried 2 of the lowest paths, and a lower one may exist. Moves between sites and conformers are taken to be faster than the step. One calculator jumped between all these structures, which is the likely cause of any warning on its trajectory's energy.", "known_errors": ["Against 15 barriers of small molecules on Ru, Rh, Ir and NiAl, derived from measurements (three are those of functionals that match molecular beams, one of them RPBE), the mean absolute error was 0.41 eV (46% of the mean size) in rev-vdW-DF2, 0.50 (55%) in r²SCAN+rVV10, 0.35 (39%) in optB88-vdW and 0.16 (18%) in RPBE. On average rev-vdW-DF2 put the 7 from the gas 0.56 eV (77%) too low, the 5 splittings on the surface 0.29 eV (31%) too low and the 3 recombinations 0.28 eV (22%) too high. In rev-vdW-DF2, 29 differences between them of over 0.2 eV (0.87 on average) were 58% off, and 86% had the right sign. So rev-vdW-DF2 missed our pass mark (0.2 eV and 25%, with differences under 50% off and 85% right in sign). RPBE met it. Trends between faces are barely tested. No measured case had a halogen, a precursor or a large ligand, or was on Mo or a silicide.", "A random 162 steps were searched again on PET-MAD alone, about three times as hard and from another seed. In rev-vdW-DF2 its top was over 0.1 eV lower (about 14% of a typical barrier) in 24, and that much higher in 11. Only 10 of the lower ones were converged saddles that lead to the products, and those were at most 0.5 eV lower.", "As a test of the program alone, VASP made r²SCAN+rVV10 single points on the same structures for 1099 steps of smaller fragments without spin. Its barriers differed from our DFT code's by a mean 0.004 eV (0.6% of their mean size), and by at most 0.03."], "outcome": "In DFT a rough band between a minimum of the reactants and one of the products showed no saddle above both, so the top is the highest minimum on it.", "top_above_the_reactants_eV": {"rev-vdW-DF2": 1.14, "r²SCAN+rVV10": 1.26, "optB88-vdW": 1.12, "RPBE": 1.13, "range": "0.14 eV, 12% of their mean size (0.14 eV without RPBE)"}, "reaction_energy_eV": {"rev-vdW-DF2": 1.14, "r²SCAN+rVV10": 1.26, "optB88-vdW": 1.14, "RPBE": 1.1, "range": "0.16 eV, 14% of their mean size (0.12 eV without RPBE)", "signs": "agree"}, "rates": {"about": "By transition-state theory, at kT/h over the highest in free energy of the top and the two sides, with no tunnelling, diffusion or count of equivalent paths. Where two fragments meet, a constant is per site, and is to be multiplied by both coverages. The adsorbate's atoms vibrate harmonically on a rigid slab, with imaginary modes and those under 50 cm⁻¹ raised to that, which understates the entropy of what is loosely bound.", "°C": [200, 300, 400], "forward": {"rev-vdW-DF2_zero_point_change_to_the_top_eV": -0.06, "rev-vdW-DF2_prefactor_over_the_top_at_300_°C_per_s": "4.9e+13", "log10_rate_constant_per_s": {"rev-vdW-DF2": [1.8, 3.9, 5.5], "r²SCAN+rVV10": [0.6, 2.9, 4.6], "optB88-vdW": [1.8, 4.0, 5.5], "RPBE": [2.2, 4.3, 5.8], "range": [1.6, 1.4, 1.2], "range_without_RPBE": [1.2, 1.1, 0.9]}}, "backward": {"rev-vdW-DF2_zero_point_change_to_the_top_eV": -0.03, "rev-vdW-DF2_prefactor_over_the_top_at_300_°C_per_s": "1.2e+13", "log10_rate_constant_per_s": {"rev-vdW-DF2": [13.0, 13.1, 13.1], "r²SCAN+rVV10": [13.0, 13.1, 13.1], "optB88-vdW": [13.0, 13.1, 13.1], "RPBE": [12.9, 13.0, 13.1], "range": [0.1, 0.1, 0.0], "range_without_RPBE": [0.0, 0.0, 0.0]}}}, "in_rev-vdW-DF2": {"apart": {"H2*": "H to 1 Co (×2)", "Cl*": "Cl to 1 Co and 1 Si", "HCl*": "Cl to 1 Co", "H*": "H to 1 Co and 1 Si"}, "along_the_path": {"before": {"eV_against_the_top_on_the_structures_mesh": -1.1, "parting_H1–H2_Å": 0.87, "forming_H2–Cl3_Å": 4.99, "bonded": "H to 1 Co (×2); Cl to 1 Co and 1 Si"}, "top": {"eV_against_the_top_on_the_structures_mesh": 0.0, "parting_H1–H2_Å": 1.98, "forming_H2–Cl3_Å": 1.33, "bonded": "H to 1 Co; Cl to 1 Co"}, "after": {"eV_against_the_top_on_the_structures_mesh": 0.0, "parting_H1–H2_Å": 1.98, "forming_H2–Cl3_Å": 1.33, "bonded": "H to 1 Co; Cl to 1 Co"}}, "at_the_top": {"bonds_to_the_slab_Å": {"H1–Co(s)": [1.53], "Cl3–Co(s)": [2.43]}, "own_bonds_Å": {"H2–Cl3": 1.33}, "bader_charge_e": -0.24, "bader_charges_e": {"H1": -0.25, "H2": 0.31, "Cl3": -0.31}, "work_function_eV": {"clean": 4.79, "with_it": 4.77}, "d_band_centre_of_the_bonded_atoms_when_clean_eV": -1.05, "largest_move_of_a_slab_atom_Å": 0.16, "wavenumbers_cm-1": "66 76 140 205 331 381 618 1715 2331", "structure_Å": "H1 0.00 0.00 1.54; H2 -1.20 -1.49 2.04; Cl3 -2.12 -2.40 2.32; Co(s) 0.32 0.05 0.04; Co(s) -2.72 -2.97 0.03"}}, "notes": ["Another path has a saddle in rev-vdW-DF2, at +0.13 eV from this top."], "run_times": ["a search for a fragment's poses with the learned potential PET-MAD (98 atoms): 341 s on 16 vCPUs (AMD EPYC).", "a search for a step's saddles with the learned potential PET-MAD (99 atoms): 2,062 s on 16 vCPUs (AMD EPYC).", "rev-vdW-DF2 search for a saddle and its ends in our DFT code, with the learned potential PET-MAD choosing the steps (99 atoms): 1,786 s on 16 vCPUs (Intel Xeon).", "rev-vdW-DF2 relaxation of a slab in our DFT code (96 atoms): 26 s on 16 vCPUs (AMD EPYC).", "rev-vdW-DF2 single point on a slab in our DFT code, with a search for lower electronic states, 3 runs (96 to 99 atoms): 20 to 533 s each on 16 vCPUs (AMD EPYC).", "r²SCAN+rVV10 single point on a slab in our DFT code, with a search for lower electronic states, 2 runs (96 to 99 atoms): 140 to 196 s each on 16 vCPUs (AMD EPYC).", "optB88-vdW single point on a slab in our DFT code, with a search for lower electronic states, 2 runs (96 to 99 atoms): 38 to 55 s each on 16 vCPUs (AMD EPYC).", "RPBE single point on a slab in our DFT code, with a search for lower electronic states, 2 runs (96 to 99 atoms): 33 to 60 s each on 16 vCPUs (AMD EPYC).", "searches for saddles and their ends with a learned potential, and not DFT (99 atoms): 24 s on one shared H100.", "rev-vdW-DF2 force constants of an adsorbate by finite differences in our DFT code (99 atoms): 353 s on 16 vCPUs (AMD EPYC)."]}